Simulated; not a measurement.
{"formula": "V8Ge2C3N3", "space_group": "P-3m1", "property": "orbital make-up of the electronic states", "method": {"name": "r²SCAN, with Löwdin's projections of the states", "program": "our DFT code", "known_error": "In our tests on 61 crystals, our DFT code and VASP agreed within 0.05 eV on a centre and 1 point on a share nine times in ten, but another choice of orbitals often changes a share by 10 to 60% of itself, and typically moves a centre by 0.1 eV, or by 0.3 for an early metal's d and 0.7 for a metal's p."}, "notes": ["Our DFT code projects the states on free atoms' orbitals, made orthogonal by Löwdin's method, and our own script averages over energy, so counts and shares are approximate.", "A shell's centre is the mean energy of the middle 80% of its filled states, over all its element's atoms, and its marks are the means around their 10% and 90% points. Its count includes its share of the bonds, so a formally empty shell has one too.", "What a shell has below the lowest energy that is counted, as in the 2s bands of N, O and F, is left out, so its count can be short.", "Energies are from the Fermi level, and states are counted down to −12 eV, or −17 for Ge 4s. A shell may have gaps between its marks, so its centre is a mean and needn't be a level. Weight in a distant band can pull a mark far out, and the centre too.", "Densities of states are of both spins, and are converged to about 5%, except beside narrow peaks and in dips. Those at the Fermi level are averaged over about 0.1 eV, so beside a steep edge they take in its tail.", "The rest of the states lies in shells that aren't named, such as most elements' outer s, or in no orbital, as between the atoms. Most metals' empty p shells aren't projected on, so their neighbours' counts and shares take in part of that weight.", "The remaining notes are on the crystal's structure and ground state.", "r²SCAN can give a metal moments that are too large, or that the real one lacks, and can choose the wrong order."], "caution": "The crystal's structure or ground state is in some doubt; see the notes after the results.", "values": {"filled_shells": {"V 3d": {"electrons_per_atom": 3.7, "centre_eV": -3.04, "lower_mark_eV": -6.5, "upper_mark_eV": -0.4}, "Ge 4s": {"electrons_per_atom": 1.5, "centre_eV": -9.21, "lower_mark_eV": -12.1, "upper_mark_eV": -4.6}, "Ge 4p": {"electrons_per_atom": 2.8, "centre_eV": -4.02, "lower_mark_eV": -8.5, "upper_mark_eV": -1.8}, "C 2p": {"electrons_per_atom": 3.3, "centre_eV": -4.61, "lower_mark_eV": -6.3, "upper_mark_eV": -2.6}, "N 2p": {"electrons_per_atom": 4.2, "centre_eV": -5.76, "lower_mark_eV": -7.4, "upper_mark_eV": -3.4}}, "states_at_the_fermi_level_per_eV_per_atom": 0.51, "mean_states_per_eV_per_atom_in_ranges_from_the_fermi_level": {"−1.5 to 0 eV": 0.47, "−0.3 to 0 eV": 0.6, "0 to 0.3 eV": 0.59, "0 to 1.5 eV": 0.81}, "shares_at_the_fermi_level_percent": {"V 3d": 84, "N 2p": 5, "Ge 4p": 5, "C 2p": 3, "Ge 4s": 1, "the rest": 2}, "states_at_the_fermi_level_per_eV_per_atom_of_its_element": {"V 3d": 0.86, "Ge 4s": 0.046, "Ge 4p": 0.19, "C 2p": 0.074, "N 2p": 0.14}}, "structure": {"cell": {"a": 2.95, "c": 22.123}, "sites": [["V", "2c", 0, 0, 0.1568], ["V", "2c", 0, 0, 0.3417], ["V", "2d", "1/3", "2/3", 0.0552], ["V", "2d", "1/3", "2/3", 0.4466], ["Ge", "2d", "1/3", "2/3", 0.2488], ["C", "1a", 0, 0, 0], ["C", "2d", "1/3", "2/3", 0.8906], ["N", "1b", 0, 0, 0.5], ["N", "2d", "1/3", "2/3", 0.6086]], "relaxed_in": "r²SCAN", "starting_structure": "a calculated one from the Open Quantum Materials Database"}, "ground_state": {"method": "r²SCAN", "program": "our DFT code", "energy_above_hull_meV_per_atom": 80, "magnetic_order": "antiferromagnetic"}, "notes_on_the_results": {"notes": ["Within 1.5 eV of the Fermi level the density of states, per eV and atom and averaged over about 0.1 eV, is highest (1.11) at the upper end of that range. Within 1.5 eV of the Fermi level it is lowest (0.36) at −0.95 eV.", "The remaining notes are on the crystal's structure and ground state.", "In its magnetic order, a distortion strains the crystal by up to 0.9% and shifts atoms by up to 0.02 Å, which is averaged out in the structure that is given."]}, "run_times": {"this_property": ["Our DFT code, r²SCAN single point with density of states (32 atoms, 252 k-points, 858-point k-mesh for the density of states, spin-polarised): 7.1 min on 16 vCPUs (Intel Xeon)."]}}